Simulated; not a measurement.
{"formula": "PrTa3O9", "space_group": "P2_1/m", "property": "effective masses", "method": {"name": "r²SCAN without spin–orbit coupling or phonons, as the bare bands' conductivity masses, averaged over each edge's carriers at 300 K", "program": "Our DFT code and BoltzTraP2 26.3.1"}, "notes": ["A carrier's mass is the harmonic mean over directions.", "The distance to the next band is the least at one k-point, among the states within 0.1 eV of the edge.", "Spin–orbit coupling on its heavy atoms can change the masses markedly.", "Real 4f levels, which are left out, can lie within the gap, and then take the place of a band edge.", "Coordinates of k are in the reciprocal axes of the conventional cell.", "The remaining notes are on the crystal's structure and ground state.", "Pr is calculated as trivalent, with its 4f electrons held in the core, so their moment and levels are left out. Its PAW file is pslibrary's, regenerated with an added f projector that was set by agreement with VASP.", "Pr's filled 4f level can really lie above the anions' bands, and narrow the gap greatly.", "The gap in r²SCAN is usually too narrow, unless a real 4f level lies inside it.", "The ground state's values with spin–orbit coupling are our DFT code's without it, plus the changes that VASP finds in r²SCAN, since our DFT code can't add it with our PAW files that hold 4f electrons in the core."], "caution": "Some of these results are doubtful; see the notes after them.", "values": {"electron_mass_mₑ": 0.94, "electron_masses_by_direction_mₑ": {"along b": 0.58, "at 11° from [10−1]": 0.96, "at 22° from the normal to the bc plane": 2.3}, "electron_density_of_states_mass_mₑ": 1.1, "effective_density_of_conduction_states_at_300_K_per_cm3": 2.8e+19, "conduction_bottom_at": "zone-boundary point k = (0, 0, 0.5)", "distance_to_the_next_conduction_band_eV": 0.15, "hole_mass_mₑ": 4.3, "hole_masses_by_direction_mₑ": {"along b": 2.8, "at 3° from [101]": 3.4, "at 26° from [10−1]": 23}, "hole_density_of_states_mass_mₑ": 11, "effective_density_of_valence_states_at_300_K_per_cm3": 9.1e+20, "valence_top_at": "near k = (0.16, 0.33, −0.15)", "distance_to_the_next_valence_band_eV": 0.0}, "structure": {"cell": {"a": 5.44, "b": 7.571, "c": 8.215, "beta": 92.42}, "sites": [["Pr", "2e", 0.0331, 0.25, 0.4337], ["Ta", "2a", 0, 0, 0], ["Ta", "4f", 0.4743, 0.0072, 0.6995], ["O", "2e", 0.0831, 0.25, 0.9856], ["O", "2e", 0.3565, 0.25, 0.6623], ["O", "2e", 0.4452, 0.25, 0.3115], ["O", "4f", 0.1561, 0.5535, 0.7876], ["O", "4f", 0.2681, 0.5367, 0.4672], ["O", "4f", 0.316, 0.5476, 0.1223]], "relaxed_in": "r²SCAN", "starting_structure": "a measured one from the Crystallography Open Database"}, "ground_state": {"method": "r²SCAN", "program": "our DFT code", "energy_above_hull_meV_per_atom": 0, "magnetic_order_without_4f_moments": "none"}, "notes_on_the_results": {"on_the_method": {"known_error": "We have no test on bands as narrow as its holes', whose masses depend strongly on the functional, and whose real carriers often hop as small polarons."}}, "run_times": {"this_property": ["Our DFT code, r²SCAN single point with band energies, 6 runs (26 atoms, 24 k-points): from 10 s (bands at 53 k-points) to 28 s (bands at 254 k-points) on 16 vCPUs (AMD EPYC), summing to 2.1 min.", "Our DFT code, r²SCAN single point with band energies (26 atoms, 24 k-points, bands at 1 k-point): 12 s on 4 vCPUs (AMD EPYC).", "BoltzTraP2, band interpolation and Boltzmann transport (26 atoms, 10 bands, 735 irreducible k-points): 28 s on 4 vCPUs (AMD EPYC).", "Together these used 37 vCPU-minutes."]}}